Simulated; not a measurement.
{"series": "Guests making the same hops into vacancies of amorphous Ru₈₀P₂₀, in which only the guest changes", "guest": "Zn", "host": "amorphous Ru₈₀P₂₀", "what": "One Zn atom on a site of Ru, hopping into a vacancy of that site's element beside it. A real glass needn't diffuse by vacancies, which can close up, above all when it's warm.", "method": "Plane-wave PAW DFT in our DFT code, in neutral cells at the host's own lattice, with a Gaussian smearing of 0.1 eV and no vibrational terms. r²SCAN relaxed the atoms to about 0.025 eV/Å, and ran climbing-image elastic bands to 0.06, at the one k-point (¼, ¼, ¼) and without the program's default test that a top has only one unstable direction. Its energies are single points with a search for lower electronic states, on a shifted 2×2×2 mesh, with a smooth cutoff centred on 510 eV, and are extrapolated to no smearing. PBEsol and RPBE have the same structures, scaled to the host's volume in that functional, with no relaxation or search of their own, so a very low barrier can come out negative. They start from r²SCAN's state, or for a foreign guest from V to Ni afresh, with a moment on it.", "search": "The learned potential PET-MAD-S 1.6 tried 96 random vacancies, each with up to three of its nearest like atoms. 89 stayed open at both ends of a hop with a barrier, and each took its easiest such hop. r²SCAN ran 12 of them for the host's own atom, and these are among those that it confirmed. So they aren't a fair sample of all its sites, and probably favour that atom over a guest. A guest starts from that atom's band. The potential also relaxed three bowed paths for it, and r²SCAN ran the lowest that went another way, if that was about as low. Other neighbours' hops, and the vacancy's way back round the guest, weren't tried.", "definitions": "The substitution energy is that of exchanging a host atom for the guest, with both elements as reservoirs. It and the binding count from any lower state to which the host relaxed once its atom was put back (host_settled_by_eV). A vacancy's formation energy is against its own element too. The binding is positive where the guest makes the vacancy cheaper to form. The barrier is the path's top over its start. The activation over the host's own atom is the guest's barrier, less that atom's on the same hop and less the binding. An element's reference is its crystal, relaxed in each functional: hexagonal close-packed Zn; hexagonal close-packed Ru. A rate is (kT/h) exp(−barrier/kT), with that prefactor assumed, for a guest that is already at the start. It ignores the hop back, and so is no rate of diffusion. Neighbours lie within 0.45 Å of the sum of the two covalent radii. Charges and volumes are Bader's, and are null where the program warned of unstable basins at or beside the guest, and for Be, whose charges proved erratic. Moments are Hirshfeld's, and in a host that is otherwise no magnet a small one on the cell alone may be an artefact. atoms_near lists those within 3.6 Å of the guest, by their x, y and z from it in Å. band is at the one k-point, and gives each image's distance of the guest from its start in Å, and its energy in eV. Of the other bands, an unfinished one was usually stopped as too high, so its top is no saddle, and one to no well ends under 0.05 eV below its top. band's_warnings are the program's own codes. estimated_change_at_a_relaxed_volume_eV comes from the pressures and the bulk modulus, and isn't included in any value.", "lab_check": "This missed its check. In 16 cases in Pd–Cu–Si and Fe–Ni–B glasses, changes between guests in the main method's mean activation over the host's own atom were set against those in measured activation energies of diffusion (as tabulated by Faupel et al., Rev. Mod. Phys., 2003). They were off by a mean of 0.92 eV, or 105% of their measured size, and 20 of the 45 over 0.3 eV had the right sign. No barrier, binding, substitution energy or vacancy's energy was checked by itself.", "known_errors": "Sites differ, and one guest's barriers in one host scatter by a median 60% of their mean. A missed path leaves a barrier too high. Twice as many bowed paths from another seed moved 48 barriers by a mean of 0.000 eV (0.0% of their mean size). Going from the one k-point to the mesh moved 1309 barriers of voids and vacancies by a mean of 0.05 eV (5% of their mean size), and a 3×3×3 mesh then moved 16 voids' barriers by a mean of 0.02 eV (1% of their mean size). VASP's r²SCAN, on the same structures, differed from 23 barriers by a mean of 0.005 eV (0.5% of their mean size). The test of a top's order left 13 voids' barriers unchanged, 12 of them in metallic glasses. Three more, in trial cells of nitrides, gave no comparison, as the repeat found a lower start. No larger cell was tried.", "the_host": {"cells": "3 periodic cells with no surface, chosen from four or five for a low energy and no strong Bragg peak, though so small a cell can be partly ordered or demixed. Learned potentials quenched them from the melt (NEP89, under 1 GPa, at about 2 and 40 K/ps). The learned PET-MAD-S 1.6 annealed each briefly and kept whichever of 500 or more local disturbances, swaps of unlike atoms among them, lowered it, and r²SCAN relaxed it to about zero stress. Such a glass can still settle further, and a deposited film can be more porous, less pure or crystalline.", "atoms_in_a_cell": {"P": 20, "Ru": 80}, "in_r²SCAN_without_spin": {"density_g_cm3": 10.66, "one_cell's_rough_bulk_modulus_GPa": 290, "states_at_the_Fermi_level_per_eV_and_atom": 0.82, "mean_Bader_charges_e": {"P": -0.18, "Ru": 0.04}}}, "over_the_hops": {"on_Ru_sites": {"substitution_energy_eV": {"count": 4, "mean": {"r²SCAN": -0.2, "PBEsol": -0.12, "RPBE": -0.11}, "r²SCAN's_range": [-0.41, 0.0], "r²SCAN's_standard_error": 0.08, "methods'_agreement_beyond_0.05_eV": {"on_each_member's_sign": {"agree": 3, "disagree": 0, "too_close_to_tell": 1}, "on_each_pair's_order": {"agree": 5, "disagree": 0, "too_close_to_tell": 1}}}, "binding_to_the_vacancy_eV": {"count": 4, "mean": {"r²SCAN": 0.2, "PBEsol": 0.22, "RPBE": 0.22}, "r²SCAN's_range": [0.04, 0.32], "r²SCAN's_standard_error": 0.07, "methods'_agreement_beyond_0.05_eV": {"on_each_member's_sign": {"agree": 3, "disagree": 0, "too_close_to_tell": 1}, "on_each_pair's_order": {"agree": 5, "disagree": 0, "too_close_to_tell": 1}}}, "barrier_eV": {"count": 3, "mean": {"r²SCAN": 0.39, "PBEsol": 0.36, "RPBE": 0.35}, "r²SCAN's_range": [0.18, 0.66], "r²SCAN's_standard_error": 0.14, "methods'_agreement_beyond_0.05_eV": {"on_each_member's_sign": {"agree": 3, "disagree": 0}, "on_each_pair's_order": {"agree": 3, "disagree": 0}}}, "activation_over_the_host's_own_atom_eV": {"count": 3, "mean": {"PBEsol": -0.94}, "r²SCAN's_range": [-0.47], "r²SCAN's_standard_error": 0.25, "methods'_agreement_beyond_0.05_eV": {"on_each_member's_sign": {"agree": 3, "disagree": 0}, "on_each_pair's_order": {"agree": 3, "disagree": 0}}}}}, "hops": [{"hop": 1, "cell": 1, "between_sites_of": "Ru", "barrier_eV": {"r²SCAN": 0.66, "PBEsol": 0.59, "RPBE": 0.58}, "end_over_start_eV": {"r²SCAN": 0.47, "PBEsol": 0.42, "RPBE": 0.41}, "substitution_energy_eV": {"r²SCAN": -0.22, "PBEsol": -0.1, "RPBE": -0.11}, "binding_to_the_vacancy_eV": {"r²SCAN": 0.31, "PBEsol": 0.31, "RPBE": 0.32}, "activation_over_the_host's_own_atom_eV": {"PBEsol": -1.51, "RPBE": -1.3}, "barrier_of_the_host's_own_atom_eV": {"PBEsol": 1.78, "RPBE": 1.57}, "vacancy's_formation_energy_with_no_guest_eV": {"r²SCAN": 1.56, "PBEsol": 1.79, "RPBE": 1.5}, "log10_of_the_hop's_rate_per_s": {"100 °C": {"r²SCAN": 3.9, "PBEsol": 4.9, "RPBE": 5.0, "spread": 1.1}, "400 °C": {"r²SCAN": 8.2, "PBEsol": 8.7, "RPBE": 8.8, "spread": 0.6}}, "in_r²SCAN": {"with_no_vacancy": {"distance_from_the_site_Å": 0.3, "neighbours": {"P": {"count": 1, "shortest_Å": 2.53, "mean_Å": 2.53}, "Ru": {"count": 9, "shortest_Å": 2.58, "mean_Å": 2.69}}, "charge_e": 0.39, "volume_Å³": 10.9, "moment_μB": 0.0}, "at_the_start": {"neighbours": {"P": {"count": 1, "shortest_Å": 2.53, "mean_Å": 2.53}, "Ru": {"count": 9, "shortest_Å": 2.55, "mean_Å": 2.73}}, "charge_e": 0.35, "volume_Å³": 11.7, "moment_μB": 0.0, "atoms_near": "P 0.74 -1.63 -1.79; Ru -1.64 1.73 0.91; Ru 1.86 -1.74 0.31; Ru -0.79 1.94 -1.51; Ru 1.37 0.45 2.14; Ru -0.61 -2.45 0.90; Ru -1.26 -0.57 -2.37; Ru -2.63 -0.86 0.15; Ru -1.33 -0.18 2.74; Ru 2.95 0.83 -0.10; Ru 1.48 1.78 -2.18; P -0.03 2.15 2.66"}, "at_the_top": {"neighbours": {"Ru": {"count": 5, "shortest_Å": 2.44, "mean_Å": 2.51}}, "charge_e": 0.38, "volume_Å³": 12.5, "moment_μB": 0.0, "atoms_near": "Ru -1.58 0.64 -1.74; Ru 2.39 -0.62 -0.12; Ru 0.65 -1.00 2.17; Ru -2.43 0.29 0.77; Ru 1.04 0.36 -2.39; P -0.79 0.71 2.59; P -0.06 -2.68 -1.68; P 0.66 3.12 0.35; Ru 1.15 -3.00 0.29; Ru 2.55 2.06 -0.45; Ru 2.44 1.03 1.99; Ru -1.77 2.87 0.01; Ru 0.30 2.98 -1.94"}, "moving_most_across_the_top": "the guest", "at_the_end": {"neighbours": {"P": {"count": 2, "shortest_Å": 2.55, "mean_Å": 2.61}, "Ru": {"count": 9, "shortest_Å": 2.55, "mean_Å": 2.74}}, "charge_e": 0.39, "volume_Å³": 11.6, "moment_μB": 0.0}, "jump_Å": 2.4, "neighbours_left_behind": 6, "other_atoms_that_moved_over_1_Å": [], "band": [[0.0, 0.0], [0.3, 0.15], [0.9, 0.5], [1.6, 0.74], [2.2, 0.57], [2.4, 0.55], [2.5, 0.61], [2.5, 0.58], [2.4, 0.5]], "moved_with_spin": false, "rise_in_the_cell's_pressure_from_start_to_top_GPa": 0.2, "estimated_change_at_a_relaxed_volume_eV": {"barrier": 0.0}}}, {"hop": 2, "cell": 1, "between_sites_of": "Ru", "no_barrier": "From both sites the guest relaxed to within 1 Å of one place, so it makes no hop between them.", "substitution_energy_eV": {"r²SCAN": -0.41, "PBEsol": -0.36, "RPBE": -0.32}, "binding_to_the_vacancy_eV": {"r²SCAN": 0.32, "PBEsol": 0.31, "RPBE": 0.35}, "barrier_of_the_host's_own_atom_eV": {"r²SCAN": 0.57, "PBEsol": 0.5, "RPBE": 0.5}, "vacancy's_formation_energy_with_no_guest_eV": {"r²SCAN": 1.53, "PBEsol": 1.74, "RPBE": 1.46}, "in_r²SCAN": {"with_no_vacancy": {"distance_from_the_site_Å": 0.1, "neighbours": {"Ru": {"count": 10, "shortest_Å": 2.52, "mean_Å": 2.68}}, "charge_e": 0.32, "volume_Å³": 11.2, "moment_μB": 0.0}, "at_the_start": {"neighbours": {"Ru": {"count": 9, "shortest_Å": 2.6, "mean_Å": 2.75}}, "charge_e": 0.4, "volume_Å³": 12.9, "moment_μB": 0.0, "cell's_moment_μB": 0.8, "atoms_near": "Ru 1.33 0.43 2.20; Ru -0.15 1.50 -2.17; Ru 0.41 -2.04 1.64; Ru -2.14 1.56 -0.22; Ru -0.87 -2.52 -0.73; Ru -1.34 -0.29 2.45; Ru -1.98 -0.37 -1.96; Ru -0.62 2.23 1.72; Ru 1.46 2.52 -0.22; P 1.31 -0.20 -2.72; Ru -3.29 -0.63 0.49; Ru 1.46 -2.37 -2.23"}}}, {"hop": 3, "cell": 2, "between_sites_of": "Ru", "barrier_eV": {"r²SCAN": 0.32, "PBEsol": 0.36, "RPBE": 0.29}, "end_over_start_eV": {"r²SCAN": 0.14, "PBEsol": 0.2, "RPBE": 0.18}, "substitution_energy_eV": {"r²SCAN": -0.17, "PBEsol": -0.07, "RPBE": -0.11}, "binding_to_the_vacancy_eV": {"r²SCAN": 0.12, "PBEsol": 0.17, "RPBE": 0.13}, "activation_over_the_host's_own_atom_eV": {"r²SCAN": -0.47, "PBEsol": -0.46, "RPBE": -0.46}, "barrier_of_the_host's_own_atom_eV": {"r²SCAN": 0.67, "PBEsol": 0.65, "RPBE": 0.62}, "vacancy's_formation_energy_with_no_guest_eV": {"r²SCAN": 1.16, "PBEsol": 1.36, "RPBE": 1.12}, "log10_of_the_hop's_rate_per_s": {"100 °C": {"r²SCAN": 8.6, "PBEsol": 8.1, "RPBE": 8.9, "spread": 0.8}, "400 °C": {"r²SCAN": 10.8, "PBEsol": 10.5, "RPBE": 10.9, "spread": 0.4}}, "in_r²SCAN": {"with_no_vacancy": {"distance_from_the_site_Å": 0.2, "neighbours": {"P": {"count": 1, "shortest_Å": 2.52, "mean_Å": 2.52}, "Ru": {"count": 10, "shortest_Å": 2.62, "mean_Å": 2.79}}, "charge_e": 0.47, "volume_Å³": 11.3, "moment_μB": 0.0}, "at_the_start": {"neighbours": {"P": {"count": 1, "shortest_Å": 2.5, "mean_Å": 2.5}, "Ru": {"count": 7, "shortest_Å": 2.58, "mean_Å": 2.71}}, "charge_e": 0.42, "volume_Å³": 12.2, "moment_μB": 0.0}, "at_the_top": {"neighbours": {"P": {"count": 1, "shortest_Å": 2.65, "mean_Å": 2.65}, "Ru": {"count": 6, "shortest_Å": 2.42, "mean_Å": 2.7}}, "charge_e": 0.45, "volume_Å³": 12.6, "moment_μB": 0.0, "atoms_near": "Ru 1.99 0.61 1.24; Ru -1.73 -0.16 -1.75; Ru -1.51 -2.16 -0.01; P 0.09 2.46 0.97; Ru 0.51 -1.69 2.03; Ru 0.69 0.87 -2.67; P 0.11 -1.46 -2.51; Ru -1.09 2.45 -1.56; Ru 1.45 2.68 -0.74; P 1.29 -2.90 0.17; P -3.20 -0.64 0.22; Ru 2.92 0.71 -1.36; Ru -2.90 1.61 -0.04"}, "moving_most_across_the_top": "the guest", "at_the_end": {"neighbours": {"P": {"count": 2, "shortest_Å": 2.49, "mean_Å": 2.55}, "Ru": {"count": 8, "shortest_Å": 2.43, "mean_Å": 2.76}}, "charge_e": 0.42, "volume_Å³": 11.7, "moment_μB": 0.0}, "jump_Å": 2.13, "neighbours_left_behind": 4, "other_atoms_that_moved_over_1_Å": [], "band": [[0.0, 0.0], [0.1, 0.06], [0.1, 0.13], [0.7, 0.28], [1.2, 0.34], [1.4, 0.32], [1.9, 0.23], [2.1, 0.19]], "moved_with_spin": false, "rise_in_the_cell's_pressure_from_start_to_top_GPa": 0.46, "estimated_change_at_a_relaxed_volume_eV": {"barrier": 0.01}}}, {"hop": 4, "cell": 3, "between_sites_of": "Ru", "barrier_eV": {"r²SCAN": 0.18, "PBEsol": 0.14, "RPBE": 0.16}, "end_over_start_eV": {"r²SCAN": -0.71, "PBEsol": -0.83, "RPBE": -0.71}, "substitution_energy_eV": {"r²SCAN": 0.0, "PBEsol": 0.05, "RPBE": 0.08}, "binding_to_the_vacancy_eV": {"r²SCAN": 0.04, "PBEsol": 0.08, "RPBE": 0.07}, "activation_over_the_host's_own_atom_eV": {"r²SCAN": -0.86, "PBEsol": -0.86, "RPBE": -0.87}, "barrier_of_the_host's_own_atom_eV": {"r²SCAN": 1.0, "PBEsol": 0.92, "RPBE": 0.97}, "vacancy's_formation_energy_with_no_guest_eV": {"r²SCAN": 1.51, "PBEsol": 1.84, "RPBE": 1.46}, "log10_of_the_hop's_rate_per_s": {"100 °C": {"r²SCAN": 10.4, "PBEsol": 11.0, "RPBE": 10.7, "spread": 0.6}, "400 °C": {"r²SCAN": 11.8, "PBEsol": 12.1, "RPBE": 11.9, "spread": 0.3}}, "in_r²SCAN": {"with_no_vacancy": {"distance_from_the_site_Å": 0.2, "neighbours": {"P": {"count": 1, "shortest_Å": 2.42, "mean_Å": 2.42}, "Ru": {"count": 9, "shortest_Å": 2.46, "mean_Å": 2.66}}, "charge_e": 0.35, "volume_Å³": 10.6, "moment_μB": 0.0}, "at_the_start": {"neighbours": {"P": {"count": 1, "shortest_Å": 2.39, "mean_Å": 2.39}, "Ru": {"count": 8, "shortest_Å": 2.45, "mean_Å": 2.7}}, "charge_e": 0.37, "volume_Å³": 11.6, "moment_μB": 0.0, "atoms_near": "P 1.25 -1.08 1.73; Ru -1.38 1.96 -0.51; Ru -1.08 -0.71 -2.18; Ru 0.94 -2.19 -0.94; Ru -1.07 -0.53 2.34; Ru 1.45 2.20 -0.33; Ru 2.31 0.13 -1.55; Ru 1.25 1.27 2.28; Ru 0.17 1.62 -2.59; Ru -3.12 0.35 0.83; P -2.96 0.49 -1.40; Ru -1.50 2.05 2.13; Ru -0.09 -2.94 1.71; Ru 3.13 -1.54 0.26"}, "at_the_top": {"neighbours": {"P": {"count": 1, "shortest_Å": 2.53, "mean_Å": 2.53}, "Ru": {"count": 6, "shortest_Å": 2.45, "mean_Å": 2.63}}, "charge_e": 0.42, "volume_Å³": 12.2, "moment_μB": 0.0}, "moving_most_across_the_top": "the guest", "at_the_end": {"neighbours": {"Ru": {"count": 9, "shortest_Å": 2.56, "mean_Å": 2.67}}, "charge_e": 0.4, "volume_Å³": 11.2, "moment_μB": 0.0}, "jump_Å": 2.48, "neighbours_left_behind": 6, "other_atoms_that_moved_over_1_Å": [], "band": [[0.0, 0.0], [0.0, 0.03], [0.1, -0.02], [0.2, 0.0], [0.7, 0.11], [1.2, 0.01], [1.9, -0.41], [2.4, -0.72], [2.4, -0.76], [2.5, -0.73], [2.5, -0.73]], "band's_warnings": ["neb_end_point"], "moved_with_spin": false, "rise_in_the_cell's_pressure_from_start_to_top_GPa": -0.15, "estimated_change_at_a_relaxed_volume_eV": {"barrier": 0.0}}}], "run_times": ["r²SCAN relaxations and elastic bands in our DFT code, for a hop into a vacancy, 4 runs (99 atoms): 25 to 40 s each on one H200.", "searches for lower electronic states, and single points in r²SCAN, PBEsol and RPBE, in our DFT code, 6 runs (99 to 100 atoms): 35 to 132 s each on one H200.", "a search for paths on the learned potential PET-MAD-S 1.6, 4 runs (99 atoms): 116 to 466 s each on 4 vCPUs (Intel Xeon).", "r²SCAN relaxations and elastic bands in our DFT code, for a hop into a vacancy, 4 runs (99 atoms): 14 to 41 s each on one H100.", "searches for lower electronic states, and single points in r²SCAN, PBEsol and RPBE, in our DFT code, 9 runs (99 to 100 atoms): 33 to 107 s each on one H100.", "r²SCAN relaxations in our DFT code, of a guest on the host's site, 4 runs (100 atoms): 127 to 876 s each on 8 vCPUs (AMD EPYC, AMD EPYC 9755, Intel Xeon).", "r²SCAN relaxation of an element's crystal in our DFT code, 2 runs (2 atoms): 9 to 12 s each on 8 vCPUs (AMD EPYC).", "PBEsol relaxation of an element's crystal in our DFT code, 2 runs (2 atoms): 6 to 9 s each on 8 vCPUs (AMD EPYC).", "RPBE relaxation of an element's crystal in our DFT code, 2 runs (2 atoms): 7 to 8 s each on 8 vCPUs (AMD EPYC)."]}